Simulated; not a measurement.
{"formula": "Ba2Sr6Ca", "space_group": "C2/m", "property": "Bader charges", "method": {"name": "r²SCAN, with Bader's analysis of the density", "program": "our DFT code", "known_error": "In our tests on over 100 crystals, our DFT code's and VASP's mean charges of an element differed by 0.01 e in the median, and by about 0.3 e at most, in perchlorates, where our DFT code's match a calculation with all the electrons."}, "notes": ["Sites are numbered by element in the order of the structure's list, and are given only where an element's atoms differ by 0.05 e or more.", "A Bader charge is not an oxidation state: in a salt it's usually smaller, and in an alloy it also counts how the atoms share the space.", "Our own script averages the atoms' charges, and gives any maximum of the density on a bond between two like atoms of a non-metal or metalloid to those atoms."], "caution": "Some of these results are doubtful; see the notes after them.", "structure": {"cell": {"a": 10.739, "b": 21.332, "c": 4.572, "beta": 100.29}, "sites": [["Ba", "4g", 0, 0.1596, 0], ["Sr", "4i", 0.3259, 0, 0.1633], ["Sr", "8j", 0.1632, 0.3361, 0.3315], ["Ca", "2c", 0, 0, 0.5]], "relaxed_in": "r²SCAN", "starting_structure": "a calculated one from the Alexandria database"}, "values": {"mean_charges_e": null}, "ground_state": {"method": "r²SCAN", "program": "our DFT code", "energy_above_hull_meV_per_atom": 38, "magnetic_order": "ferromagnetic", "kind_of_order_is_decided_in_this_method": false}, "notes_on_the_results": {"notes": ["A run for this analysis departs from the ground state's: a moment differs by 0.55 μB. So one of the two isn't converged, or they are in different states. For that reason its figures, which follow, don't count as the crystal's values.", "Bader charges, in e, as each element's mean: Ba +0.48, Sr +0.02 and Ca −1.08.", "Where an element's atoms differ, their charges by site are: Sr1 +0.52 and Sr2 −0.23.", "The atoms' regions have mean volumes, in Å³, of: Ba 50.6, Sr 56.8 and Ca 73.5.", "The remaining notes are on the crystal's structure and ground state.", "Another structure of this formula, one from Alexandria in space group C2/m too but with its atoms arranged differently, lies 26 meV per atom below the crystal.", "DFT often gives a metal weak moments that the real one lacks, so this one's may not be real.", "In the search of magnetic orders, one start lost its moments as it relaxed, and ended about 36 meV per atom below the ground state that is given, in another structure. So the crystal has a lower form."]}, "run_times": {"this_property": ["Our DFT code, r²SCAN single point with Bader charges (9 atoms, 192 k-points, spin-polarised): 4.2 min on 16 vCPUs (AMD EPYC)."]}}